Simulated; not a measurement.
{"formula": "BiOCl", "space_group": "P4/nmm", "property": "point defect", "of": {"defect": "interstitial H"}, "method": {"name": "DD-RSH-CAM supercell at one k-point, with the atoms held where r²SCAN+rVV10 left them after a search in PBEsol, and corrected for its size", "program": "VASP 6.6.1, with our DFT code for the band gap and the permittivities, and pydefect 0.10.1 for the correction", "known_error": "Hydrogen's levels were 0.13 eV from measured ones on average in eight semiconductors, though in wide gaps it came out deep where a shallow state is also seen."}, "notes": ["Charges from +1 to −1 were calculated, in a supercell of 48 atoms whose images lie 10.7 Å apart. There, at one mean-value k-point, away from Γ, VASP relaxed eleven defect structures with PBEsol, and then, with r²SCAN+rVV10, the best at each charge that the defect held. A relaxation stops, often at its first step in the second functional, once it is predicted to gain under 4 meV more in the first or 8 meV in the second, and that gain is counted. One that runs out of steps may have up to 50 meV left. The size correction (after Kumagai and Oba) uses a static permittivity of 12 to 59 by axis.", "Only its likeliest places were calculated, so a lower one may have been missed. Only the nearest neighbours are listed, so longer bonds may be left out.", "In our tests on nine oxides of Zn, Cd or main-group metals, DD-RSH-CAM's gap was always wider than the measured one, by 0.7 eV on average. So this gap may be too wide, and levels may lie nearer one edge or both than is given.", "The remaining notes are on the crystal's structure and ground state.", "Without spin–orbit coupling, a wide gap in r²SCAN+rVV10 of an oxide of Bi is typically within about 10% of the measured edge of absorption.", "With spin–orbit coupling a gap in r²SCAN+rVV10 is usually too narrow, so it needn't be nearer the real one than the gap without."], "values": {"host_band_gap_eV": 4.06, "stable_charges": [1, -1], "transition_levels": [{"charges": "+1/-1", "above_valence_band_eV": 3.81, "below_conduction_band_eV": 0.25}]}, "structure": {"origin_choice": 2, "cell": {"a": 3.887, "c": 7.377}, "sites": [["Bi", "2c", 0.25, 0.25, 0.17], ["O", "2a", 0.75, 0.25, 0], ["Cl", "2c", 0.25, 0.25, 0.6492]], "relaxed_in": "r²SCAN+rVV10", "starting_structure": "a measured one from the Crystallography Open Database"}, "ground_state": {"method": "r²SCAN+rVV10", "program": "our DFT code", "energy_above_hull_meV_per_atom": 0, "magnetic_order": "none"}, "notes_on_the_results": {"notes": ["VASP then ran DD-RSH-CAM on three of the defect's structures and on the perfect cell, with the atoms held. Those are the states that were stable in r²SCAN or might become so, and the hybrid hasn't tested any other charge. The valence-band top is the perfect cell's highest level, moved by r²SCAN's step from its k-point to the true top, and the gap of 4.1 eV is DD-RSH-CAM's by our DFT code. These values leave out spin–orbit coupling, which narrows the ground state's gap by 0.33 eV. DD-RSH-CAM's share of exact exchange falls from 100% at short range to 18% at long range, which is the inverse of the crystal's electronic permittivity, and is half way between at 0.4 Å.", "As the Fermi level rises through the gap, the defect's charge goes from +1 to −1. (+1/−1) lies 3.81 eV above the valence-band top and 0.25 eV below the conduction-band bottom. It takes more than one electron at once (negative U), and there the charge 0 lies 0.24 eV higher by a hydrogen-like estimate.", "Counting from the valence-band top, the study from r²SCAN+rVV10's energies, in HSE06's gap of 3.6 eV, has (+1/−1) at 3.29 eV. That puts (+1/−1) 0.29 eV below HSE06's conduction-band bottom.", "At a charge of +1, it has 1 O at 1.00 Å. At a charge of −1, it has 2 Bi at 2.02 Å, 1 O at 2.41 Å and 2 Cl at 2.42 Å."]}, "run_times": {"this_property": ["Our DFT code, r²SCAN DFPT permittivity and Born charges with their ground state (6 atoms, 72 k-points, further k-points of its own for the field's response): 16 s on 4 vCPUs (AMD EPYC).", "Our DFT code, RPA@r²SCAN dielectric matrix at one q-point with its ground state (6 atoms, 4 k-points, 1,000 empty bands, 150 eV screening cutoff): 12 s on 16 vCPUs (Intel Xeon).", "Our DFT code, DD-RSH-CAM single point (6 atoms, 72 k-points): 33 s on 16 vCPUs (Intel Xeon).", "Our DFT code, DD-RSH-CAM's screened stand-in single point with band energies (6 atoms, 72 k-points, bands at 3 k-points): 30 s on 16 vCPUs (Intel Xeon).", "Our DFT code, r²SCAN single point, 2 runs (6 atoms): 3 s (72 k-points) and 6 s (384 k-points) on 4 vCPUs (AMD EPYC).", "Our DFT code, r²SCAN single point with band energies, 4 runs (6 atoms, 72 k-points): from 4 s (bands at 10 k-points) to 7 s (bands at 51 k-points) on 4 vCPUs (AMD EPYC), summing to 22 s.", "Our DFT code, HSE06 single point with band energies (6 atoms, 75 k-points, bands at 4 k-points): 16 s on 16 vCPUs (AMD EPYC).", "Our DFT code, r²SCAN single point with band energies (6 atoms, 216 k-points, bands at 4 k-points): 6 s on 4 vCPUs (AMD EPYC).", "Our DFT code, r²SCAN DFPT Γ-point phonons, permittivity and Born charges with their ground state (6 atoms, 72 k-points, further k-points of its own for the field's response): 26 s on 4 vCPUs (AMD EPYC).", "Our DFT code, r²SCAN DFPT Γ-point phonons with their ground state (6 atoms, 300 k-points): 18 s on 16 vCPUs (AMD EPYC).", "pydefect, finite-size charge corrections, 18 runs: 2 to 3 s each on 4 vCPUs, summing to 37 s.", "Its runs, timed or not, include those on the perfect crystal, and the semilocal search for the defect's structures."]}}